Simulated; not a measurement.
{"formula": "V3SbO9", "space_group": "Cc", "property": "refractive index and optical absorption", "method": {"name": "r²SCAN by independent particles, moved to HSE06's gap, without excitons, local fields, phonons or spin–orbit coupling", "program": "dft", "known_error": "In our tests on 54 crystals with direct gaps over 1.2 eV, it missed the refractive index measured below the gap by 3% on average, while Abbe numbers were about a quarter too high, and absorption near the edge was often only half the measured."}, "notes": ["If p, d or f levels of Sb form a band edge, spin–orbit coupling mixes them, which can brighten a weak or forbidden transition, though not one that parity forbids, and can shrink the spread between polarisations.", "The onsets share the error of HSE06's gap. In our tests on 25 oxides of early transition metals to which it gave 2 to 4 eV, HSE06 missed the measured gap, mostly an edge of absorption, by 0.4 eV on average, and was usually too wide.", "Coordinates of k are in the reciprocal axes of the conventional cell.", "The remaining notes are on the crystal's structure and ground state.", "In our tests on thirteen oxides of pentavalent V, the gap in r²SCAN was from 13% narrower than the measured one to 30% wider, and more often wider."], "caution": "The crystal's structure or ground state is in some doubt; see the notes after the results.", "structure": {"cell": {"a": 14.661, "b": 7.745, "c": 10.191, "beta": 130.83}, "sites": [["V", "4a", 0, 0.0581, 0], ["V", "4a", 0.0904, 0.4135, 0.9151], ["V", "4a", 0.3725, 0.1538, 0.5617], ["Sb", "4a", 0.2436, 0.2701, 0.7415], ["O", "4a", 0.0696, 0.2001, 0.9532], ["O", "4a", 0.085, 0.1163, 0.6088], ["O", "4a", 0.1227, 0.4495, 0.5726], ["O", "4a", 0.1984, 0.4144, 0.9106], ["O", "4a", 0.2599, 0.2063, 0.5642], ["O", "4a", 0.3139, 0.0893, 0.3719], ["O", "4a", 0.37, 0.4922, 0.8175], ["O", "4a", 0.4702, 0.3314, 0.6209], ["O", "4a", 0.4586, -0.0175, 0.7109]], "relaxed_in": "r²SCAN", "starting_structure": "a calculated one from the Alexandria database"}, "values": {"refractive_index_at_long_wavelengths": 2.08, "electronic_permittivity": 4.32, "refractive_index_at_589_nm": 2.2, "refractive_index_at_589_nm_by_polarisation": {"perpendicular to the ab plane": 2.14, "along b": 2.18, "along a": 2.27}, "birefringence_at_long_wavelengths": 0.091, "birefringence_at_589_nm": 0.131, "abbe_number": 11, "onset_of_direct_absorption_at_1_per_μm_eV": 3.05, "onset_above_band_gap_eV": 0.05, "onset_of_direct_absorption_at_10_per_μm_eV": 3.23, "direct_absorption_at_589_nm_per_μm": 0, "efficiency_of_an_ideal_solar_cell_0.5_μm_thick_by_direct_absorption_percent": 3.9}, "ground_state": {"method": "r²SCAN", "program": "dft", "energy_above_hull_meV_per_atom": 32, "magnetic_order": "none"}, "notes_on_the_results": {"notes": ["Every transition is moved up by 0.85 eV, which makes the least direct gap 3.02 eV, as in HSE06. The band gap in HSE06 is 3.00 eV, and without phonons nothing is absorbed between the two.", "The transition across r²SCAN's least direct gap, at the zone-boundary point k = (1, 0, 0), is weak: its Kane energy 2|p|²/m is 0.23 eV, as a mean over polarisations. The first transition at that point whose mean Kane energy is 1 eV or more lies 1.32 eV higher.", "Some polarisation reaches 1 per μm at 3.02 eV, and at 3.22 eV all of them do, a spread of 0.20 eV. The first polarisation lies at 13° from c and the last at 57° from c, 70° apart.", "Up to 10 eV, the mean ε₂, smoothed by 0.1 eV, has peaks of 2.3 at 3.7 eV, 5.2 at 5.1 eV and 4.6 at 8.0 eV.", "Sunlight (AM1.5G) offers 1.9 mA/cm² above the band gap of 3.00 eV, of which a film 500 nm thick on a mirror, with no reflection at its front, absorbs 1.6. With only the radiative loss of a perfect absorber with that gap, a film's efficiency would be 3.9%.", "The remaining notes are on the crystal's structure and ground state.", "The crystal's relaxation moved far from the starting structure."]}, "run_times": {"this_property": ["HSE06 single point with band energies (26 atoms, 3×3×3 k-mesh, bands at 6 k-points): 49 s on 16 vCPUs (AMD EPYC).", "r²SCAN single point with independent-particle optics (26 atoms, 45 k-points, 227 bands, k·p interpolation between the k-points): 3.0 min on 4 vCPUs (AMD EPYC).", "r²SCAN single point with independent-particle optics (26 atoms, 45 k-points, 1 k-point for the optics, 70 empty bands): 29 s on 16 vCPUs (AMD EPYC).", "Together these used 33 vCPU-minutes."]}}